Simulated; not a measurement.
{"formula": "K2NiF4", "space_group": "I4/mmm", "property": "lattice thermal conductivity", "of": {"temperature_K": 300}, "method": {"name": "the phonons' Boltzmann equation with three-phonon, four-phonon and isotope scattering but none by spins, and wave-like tunnelling between branches, on forces from r²SCAN+U", "program": "The DFT code, phono3py 4.13 and FourPhonon 1.3, with our own scripts for the force constants", "known_error": "In our test of r²SCAN near 300 K on 7 crystals with such strongly damped phonons, it was typically a factor of 1.4 from the measured value, and mostly too low. None of those was a metal or a magnet, or held hydrogen."}, "notes": ["The conductivity is a mean over directions, for the perfect lattice as it is at 0 K, whether or not that survives to this temperature.", "The force constants were fitted to the forces in 50 randomly displaced supercells, with Born charges found by perturbation theory with PBEsol+U, on the crystal as relaxed in that, with a U of 6.2 eV on Ni.", "The strongest bonds set the cubic forces' share, which says little of a loosely held atom.", "The carriers' medians are weighted by the heat that each mode carries, and that of the free path needn't be the product of the other two. These medians follow whichever modes still carry the heat, so more scattering can raise them.", "Branches are counted from the lowest at each wavevector.", "The phonons' mesh has 1,690 wavevectors, and a listed mode's share of the heat is that of all its equivalent wavevectors together. The modes nearest Γ also stand for the longer waves that the mesh misses, so their shares, and those of the lowest frequencies, depend on the mesh. The four-phonon rates are sampled at random, so the lifetime and share of a mode that is scattered mostly that way can be far off.", "Tunnelling between branches is in the conductivity, and is left out of the shares of the heat and of the medians.", "An element's sites are numbered in the order in which the structure lists them.", "The heat capacity and the diffusivity too are the vibrations' alone.", "Wavevectors q are in the reciprocal axes of the conventional cell.", "The remaining notes are on the crystal's structure and ground state.", "In our tests on five chlorides and bromides, the gap in r²SCAN with a U was up to 1.5 eV too narrow. We have tested no fluoride, whose gap may be several eV too narrow.", "r²SCAN+U can choose the wrong magnetic order, or give one to a crystal that really has none."], "caution": "Some of these results are doubtful; see the notes after them.", "structure": {"cell": {"a": 4.01, "c": 13.039}, "sites": [["K", "4e", 0, 0, 0.3548], ["Ni", "2a", 0, 0, 0], ["F", "4c", 0, 0.5, 0], ["F", "4e", 0, 0, 0.1539]], "relaxed_in": "r²SCAN+U (U = 2.4 eV on Ni)", "starting_structure": "a measured one from the Crystallography Open Database"}, "values": {"conductivity_W_per_m_K": 2.8, "conductivity_by_axis_W_per_m_K": {"a": 3.2, "b": 3.2, "c": 2.0}, "isotopically_pure_conductivity_W_per_m_K": 2.8, "conductivity_in_100_nm_grains_W_per_m_K": 2.2, "conductivity_by_axis_within_one_100_nm_grain_W_per_m_K": {"a": 2.7, "b": 2.7, "c": 1.4}, "frequency_below_which_heat_is_carried_in_100_nm_grains_cm-1": {"50%": 77, "90%": 269}, "percent_of_heat_by_the_lowest_three_branches_in_100_nm_grains": 67, "lattice_thermal_diffusivity_mm2_per_s": 1.1, "isochoric_heat_capacity_MJ_per_m3_K": 2.48, "heat_carriers": {"median_free_path_nm": 12, "median_speed_km_per_s": 2.6, "median_lifetime_ps": 3.6, "percent_of_heat_capacity_that_carries_half_the_heat": 1.1}, "frequency_below_which_heat_is_carried_cm-1": {"50%": 63, "90%": 247}, "percent_of_heat_by_frequency_cm-1": {"0 to 50": 38, "50 to 100": 32, "100 to 150": 11, "150 to 200": 6, "200 to 250": 3, "250 to 300": 4, "300 to 350": 2, "over 350": 4}, "percent_of_heat_by_branch": {"1": 24, "2": 25, "3": 24, "4": 2, "5": 3, "6": 1, "7 to 21": 21}, "modes_that_carry_the_most_heat": [{"branch": 3, "at": "q = (1/13, 0, 1/5)", "equivalent_wavevectors": 8, "frequency_cm-1": 42, "speed_km_per_s": 5.1, "lifetime_ps": 14, "percent_of_heat": 4.5}, {"branch": 3, "at": "q = (1/13, 0, 0)", "equivalent_wavevectors": 4, "frequency_cm-1": 37, "speed_km_per_s": 5.6, "lifetime_ps": 17, "percent_of_heat": 4.0}, {"branch": 1, "at": "q = (1/13, 0, 0)", "equivalent_wavevectors": 4, "frequency_cm-1": 15, "speed_km_per_s": 2.4, "lifetime_ps": 75, "percent_of_heat": 3.3}, {"branch": 1, "at": "q = (0, 0, 1/5)", "equivalent_wavevectors": 2, "frequency_cm-1": 12, "speed_km_per_s": 2.2, "lifetime_ps": 180, "percent_of_heat": 2.4}, {"branch": 2, "at": "q = (0, 0, 1/5)", "equivalent_wavevectors": 2, "frequency_cm-1": 12, "speed_km_per_s": 2.2, "lifetime_ps": 180, "percent_of_heat": 2.4}, {"branch": 2, "at": "q = (1/13, 1/13, 1/5)", "equivalent_wavevectors": 8, "frequency_cm-1": 34, "speed_km_per_s": 3.3, "lifetime_ps": 15, "percent_of_heat": 1.8}, {"branch": 2, "at": "q = (1/13, 0, 1/5)", "equivalent_wavevectors": 8, "frequency_cm-1": 26, "speed_km_per_s": 3.4, "lifetime_ps": 13, "percent_of_heat": 1.8}, {"branch": 3, "at": "q = (2/13, 1/13, 1/5)", "equivalent_wavevectors": 16, "frequency_cm-1": 77, "speed_km_per_s": 4.6, "lifetime_ps": 3.5, "percent_of_heat": 1.3}], "heat_capacity_weighted_anharmonic_linewidth_percent_of_frequency": 4.8, "cubic_forces_at_classical_thermal_displacements_percent_of_harmonic": 25, "four_phonon_percent_of_heat_carrying_phonons_scattering": 17, "tunnelling_percent_of_conductivity": 10}, "ground_state": {"method": "r²SCAN+U", "program": "dft", "energy_above_hull_meV_per_atom": 0, "magnetic_order": "antiferromagnetic"}, "notes_on_the_results": {"notes": ["The forces are those of the antiferromagnetic state that was calculated, at 0 K. Its spins then have less symmetry than the crystal, so the fit averages the force constants over their domains, and misses the harmonic forces by 0.4%. Heat that the spins carry is left out, and so is their scattering of phonons. That scattering would lower the lattice's part, above all where the spins are disordered. In our test at 300 K, MnF₂, MnO and MnTe, and NiO and Fe₂O₃ with a U, came out at 0.7 to 1.4 times their measured conductivities, but Cr₂O₃ at 3.4 times.", "The conductivity would be 24% higher without four-phonon scattering, and unchanged in the relaxation-time approximation.", "Our own correction for the longest sound waves, which phono3py's mesh samples poorly, gives 9% of the conductivity.", "The grains' walls are taken to scatter every phonon. The conductivity in grains includes 0.29 W/(m K) of tunnelling, which was calculated again with the walls' scattering added to the modes' widths. The values by axis within one grain include tunnelling.", "Tunnelling isn't calculated again for the mean values without four-phonon scattering and with one isotope of each element, but is held at 0.29 W/(m K).", "By the fitted force constants, the lowest optical mode at Γ is 111 cm⁻¹, moving the atoms mostly perpendicular to c, with 96% of its kinetic energy on K; and the lowest mode of the waves that double the cell, at the zone-boundary point q = (0, 0, 1), is 41 cm⁻¹, moving the atoms mostly perpendicular to c, with 37% of its kinetic energy on F (20% on F1 and 16% on F2), 32% on K and 31% on Ni. A mode can be low because its atoms are heavy, so these shares needn't show which atom is held most loosely.", "At 300 K its phonons are strongly damped. Heat then also shifts their frequencies, which is left out, and can change the value by a third or more.", "A separate calculation of its harmonic spectrum, by frozen waves, found no imaginary mode at its own wavevectors."]}, "run_times": {"this_property": ["Drawing of randomly displaced supercells: 1 s on 4 vCPUs (AMD EPYC).", "r²SCAN+U single point, 54 runs (spin-polarised): from 9 s (56 atoms, 4 k-points) to 33 s (70 atoms, 6 k-points) on 16 vCPUs (AMD EPYC), summing to 16 min.", "PBEsol+U single point, 2 runs (14 atoms, spin-polarised): 12 s (48 k-points) and 16 s (200 k-points) on 4 vCPUs (AMD EPYC).", "PBEsol+U relaxation (14 atoms, 48 k-points, spin-polarised, 5 steps): 14 s on 4 vCPUs (AMD EPYC).", "PBEsol+U single point with band energies (14 atoms, 200 k-points, bands at 60 k-points, spin-polarised): 13 s on 16 vCPUs (AMD EPYC).", "PBEsol+U single point with band energies (14 atoms, 200 k-points, bands at 17 k-points, spin-polarised): 21 s on 4 vCPUs (AMD EPYC).", "PBEsol+U DFPT permittivity and Born charges with their ground state (14 atoms, 48 k-points, further k-points of its own for the field's response, spin-polarised): 16 s on 16 vCPUs (AMD EPYC).", "phono3py and FourPhonon, phonon Boltzmann transport with three-phonon scattering and randomly sampled four-phonon processes, after a fit of force constants to given forces (7 atoms, 1,690 three-phonon q-points): 3.5 min on 16 vCPUs (AMD EPYC).", "Together these used 5.5 vCPU-hours."]}}